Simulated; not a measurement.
{"formula": "InGaP2", "space_group": "P-4m2", "property": "lattice thermal conductivity", "of": {"temperature_K": 300}, "method": {"name": "the phonons' Boltzmann equation with three-phonon, four-phonon and isotope scattering, and wave-like tunnelling between branches, on forces from r²SCAN", "program": "The DFT code, phono3py 4.13 and FourPhonon 1.3, with our own scripts for the force constants", "known_error": "In our test of r²SCAN near 300 K on 44 crystals that are bonded in three dimensions, it lay typically 13% above single crystals' measured values and 50% above polycrystals', and one in ten was off by a factor of 2."}, "notes": ["The conductivity is the ordered model's. Scattering by disorder is left out, so the disordered alloy's may be several times lower, above all where it mixes unlike masses.", "The conductivity is a mean over directions, for the perfect lattice as it is at 0 K, whether or not that survives to this temperature.", "The force constants were fitted to the forces in 128 randomly displaced supercells, with Born charges found by perturbation theory with r²SCAN.", "The strongest bonds set the cubic forces' share, which says little of a loosely held atom.", "The carriers' medians are weighted by the heat that each mode carries, and that of the free path needn't be the product of the other two. These medians follow whichever modes still carry the heat, so more scattering can raise them.", "Branches are counted from the lowest at each wavevector.", "The phonons' mesh has 3,757 wavevectors, and a listed mode's share of the heat is that of all its equivalent wavevectors together. The modes nearest Γ also stand for the longer waves that the mesh misses, so their shares, and those of the lowest frequencies, depend on the mesh. The four-phonon rates are sampled at random, so the lifetime and share of a mode that is scattered mostly that way can be far off.", "The grains' walls are taken to scatter every phonon.", "Wavevectors q are in the reciprocal axes of the conventional cell.", "The remaining notes are on the crystal's structure and ground state.", "The gap in r²SCAN is typically 20 to 30% too narrow, by our tests."], "caution": "The crystal's structure or ground state is in some doubt; see the notes after the results.", "values": {"conductivity_W_per_m_K": 59, "conductivity_by_axis_W_per_m_K": {"a": 63, "b": 63, "c": 53}, "isotopically_pure_conductivity_W_per_m_K": 61, "conductivity_in_100_nm_grains_W_per_m_K": 15, "lattice_thermal_diffusivity_mm2_per_s": 37, "isochoric_heat_capacity_MJ_per_m3_K": 1.61, "heat_carriers": {"median_free_path_nm": 500, "median_speed_km_per_s": 2.5, "median_lifetime_ps": 190, "percent_of_heat_capacity_that_carries_half_the_heat": 1.8}, "frequency_below_which_heat_is_carried_cm-1": {"50%": 60, "90%": 101}, "percent_of_heat_by_frequency_cm-1": {"0 to 20": 6, "20 to 40": 13, "40 to 60": 30, "60 to 80": 28, "80 to 100": 11, "100 to 120": 6, "over 120": 4}, "percent_of_heat_by_branch": {"1": 29, "2": 32, "3": 25, "4": 8, "5": 5, "6": 1, "7 to 12": 0}, "modes_that_carry_the_most_heat": [{"branch": 3, "at": "q = (2/17, 1/17, 1/13)", "equivalent_wavevectors": 16, "frequency_cm-1": 63, "speed_km_per_s": 4.9, "lifetime_ps": 230, "percent_of_heat": 2.2}, {"branch": 3, "at": "q = (1/17, 0, 2/13)", "equivalent_wavevectors": 8, "frequency_cm-1": 56, "speed_km_per_s": 5.2, "lifetime_ps": 350, "percent_of_heat": 1.9}, {"branch": 1, "at": "q = (1/17, 0, 1/13)", "equivalent_wavevectors": 8, "frequency_cm-1": 18, "speed_km_per_s": 2.6, "lifetime_ps": 870, "percent_of_heat": 1.6}, {"branch": 3, "at": "q = (2/17, 1/17, 0)", "equivalent_wavevectors": 8, "frequency_cm-1": 57, "speed_km_per_s": 4.8, "lifetime_ps": 320, "percent_of_heat": 1.5}, {"branch": 3, "at": "q = (2/17, 0, 1/13)", "equivalent_wavevectors": 8, "frequency_cm-1": 61, "speed_km_per_s": 5.2, "lifetime_ps": 270, "percent_of_heat": 1.5}, {"branch": 3, "at": "q = (1/17, 0, 0)", "equivalent_wavevectors": 4, "frequency_cm-1": 28, "speed_km_per_s": 5.5, "lifetime_ps": 310, "percent_of_heat": 1.5}, {"branch": 3, "at": "q = (1/17, 1/17, 1/13)", "equivalent_wavevectors": 8, "frequency_cm-1": 45, "speed_km_per_s": 5.2, "lifetime_ps": 230, "percent_of_heat": 1.5}, {"branch": 3, "at": "q = (0, 0, 1/13)", "equivalent_wavevectors": 2, "frequency_cm-1": 23, "speed_km_per_s": 5.1, "lifetime_ps": 750, "percent_of_heat": 1.4}], "heat_capacity_weighted_anharmonic_linewidth_percent_of_frequency": 0.3, "cubic_forces_at_classical_thermal_displacements_percent_of_harmonic": 16, "four_phonon_percent_of_heat_carrying_phonons_scattering": 25, "tunnelling_percent_of_conductivity": 0}, "structure": {"cell": {"a": 4.002, "c": 5.718}, "sites": [["In", "1a", 0, 0, 0], ["Ga", "1c", 0.5, 0.5, 0.5], ["P", "2g", 0, 0.5, 0.2714]], "relaxed_in": "r²SCAN", "starting_structure": "an ordered model of a disordered alloy, made by putting other elements into a structure from the Materials Project or the Crystallography Open Database and relaxing it with the learned potential PET-OMat"}, "ground_state": {"method": "r²SCAN", "program": "dft", "energy_above_hull_meV_per_atom": 29, "magnetic_order": "none"}, "notes_on_the_results": {"notes": ["The conductivity would be 39% higher without four-phonon scattering, and 2% lower in the relaxation-time approximation.", "Our own correction for the longest sound waves, which phono3py's mesh samples poorly, gives 6% of the conductivity.", "A separate calculation of its harmonic spectrum, by frozen waves, found no imaginary mode at its own wavevectors.", "The remaining notes are on the crystal's structure and ground state.", "Another structure of this formula, one from Alexandria in space group I-42d, lies 17 meV per atom below the crystal."]}, "run_times": {"this_property": ["Drawing of randomly displaced supercells: 1 s on 4 vCPUs (AMD EPYC).", "r²SCAN single point, 116 runs: from 5 s (16 atoms, 16 k-points) to 22 s (28 atoms, 12 k-points) on 4 vCPUs (AMD EPYC), summing to 23 min.", "r²SCAN single point, 16 runs: from 5 s (32 atoms, 12 k-points) to 14 s (32 atoms, 3×3×3 k-mesh) on 16 vCPUs (AMD EPYC), summing to 2.5 min.", "r²SCAN DFPT permittivity and Born charges with their ground state (4 atoms, 256 k-points, 864-point k-mesh for the density and further k-points of its own for the field's response): 60 s on 4 vCPUs (AMD EPYC).", "phono3py and FourPhonon, phonon Boltzmann transport with three-phonon scattering and randomly sampled four-phonon processes, after a fit of force constants to given forces (4 atoms, 3,757 three-phonon q-points): 2.5 min on 16 vCPUs (Intel Xeon).", "Together these used 2.9 vCPU-hours."]}}